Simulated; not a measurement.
{"formula": "TlCrI4", "space_group": "C2/c", "property": "electric field gradients and quadrupole couplings", "method": {"name": "r²SCAN+U+rVV10 (U = 1 eV on Cr)", "program": "dft", "known_error": "In our tests on 74 crystals, none a known magnet or with a U, 83 quadrupole couplings lay typically 10% from the measured ones, but small ones can be far off, and in four salts with nearly degenerate d orbitals Fe's Mössbauer splittings were mostly 1.6 to 3 times too large."}, "notes": ["The gradients are for atoms at rest. Vzz is the tensor's principal value of largest size. A coupling is the size of eQVzz/h, for the isotope's tabulated quadrupole moment Q (Stone, IAEA, INDC(NDS)-0833, 2021). A site's number counts its element's sites in the structure's order.", "Spin–orbit coupling is left out, which can move the gradients at and beside Tl and I. In our tests it moved some heavy elements' by next to nothing, and Bi's in Bi₂Se₃ by over half.", "We haven't compared a gradient at Tl with measurement, so the known error doesn't cover it.", "The gradients are those of the magnetic state, whose order, uneven filling of the orbitals or slight distortion can give a site a gradient or an asymmetry that the structure's symmetry forbids. Where it makes a site's atoms differ, the largest is given. An NQR line leaves out the hyperfine field of that order, which would split it.", "The remaining notes are on the crystal's structure and ground state.", "In our tests on five chlorides and bromides, the gap in r²SCAN with a U was up to 1.5 eV too narrow.", "r²SCAN+U+rVV10 can choose the wrong magnetic order, or give one to a crystal that really has none."], "structure": {"cell": {"a": 10.757, "b": 14.956, "c": 7.068, "beta": 109.41}, "sites": [["Tl", "4e", 0, 0.2261, 0.25], ["Cr", "4e", 0, 0.5665, 0.25], ["I", "8f", 0.1503, 0.436, 0.1527], ["I", "8f", 0.1673, 0.3051, 0.7062]], "relaxed_in": "r²SCAN+U+rVV10 (U = 1 eV on Cr)", "starting_structure": "a calculated one from the Alexandria database"}, "values": {"sites": {"Tl": {"Vzz_1e21_V_per_m2": -14.0, "asymmetry": 0.4}, "Cr": {"Vzz_1e21_V_per_m2": 1.39, "asymmetry": 0.09, "isotope": "53Cr", "quadrupole_coupling_size_MHz": 5.05, "highest_NQR_line_MHz": 2.53}, "I1": {"Vzz_1e21_V_per_m2": -36.3, "asymmetry": 0.32, "Vzz_axis": "at 88° to its shortest bond (to Cr)", "isotope": "127I", "quadrupole_coupling_size_MHz": 604, "highest_NQR_line_MHz": 178}, "I2": {"Vzz_1e21_V_per_m2": 40.1, "asymmetry": 0.42, "Vzz_axis": "towards a neighbouring Cr", "isotope": "127I", "quadrupole_coupling_size_MHz": 666, "highest_NQR_line_MHz": 194}}}, "ground_state": {"method": "r²SCAN+U+rVV10", "program": "dft", "energy_above_hull_meV_per_atom": 87, "magnetic_order": "antiferromagnetic"}, "notes_on_the_results": {"notes": ["By Löwdin's projections, I1's p orbital along the axis of Vzz holds 1.89 electrons, and the two across it 1.67 each on average; I2's p orbital along the axis of Vzz holds 1.60 electrons, and the two across it 1.85 each on average. These counts move charge from anions to cations, so they compare only between sites with like neighbours, and to about 0.03 electron. In our tests such counts followed large changes of a gradient, but not always those of about 10%."]}, "run_times": {"this_property": ["r²SCAN+U+rVV10 single point with electric field gradients (24 atoms, 40 k-points, spin-polarised): 3.2 min on 16 vCPUs (Intel Xeon).", "r²SCAN+U+rVV10 single point (24 atoms, 40 k-points, spin-polarised): 3.7 min on 16 vCPUs (Intel Xeon).", "Together these used 1.8 vCPU-hours."]}}